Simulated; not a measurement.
{"formula": "LiVCl4", "space_group": "P-1", "property": "lattice thermal conductivity", "of": {"temperature_K": 600}, "method": {"name": "the phonons' Boltzmann equation with three-phonon, four-phonon and isotope scattering but none by spins, and wave-like tunnelling between branches, on forces from r²SCAN+U+rVV10", "program": "The DFT code, phono3py 4.13 and FourPhonon 1.3, with our own scripts for the force constants", "known_error": "In our tests near 300 K, some in PBEsol, crystals that were too anharmonic for this method or had imaginary modes came out at 0.3 to 4 times the measured value."}, "notes": ["The crystal is taken as perfectly ordered, and any mixing of its elements on one kind of site, as in a solid solution, would usually lower the conductivity, and greatly if their masses differ widely.", "The forces are those of the antiferromagnetic state that was calculated, at 0 K. Heat that the spins carry is left out, and so is their scattering of phonons. That scattering would lower the lattice's part, above all where the spins are disordered. In our test at 300 K, MnF₂, MnO and MnTe, and NiO and Fe₂O₃ with a U, came out at 0.7 to 1.4 times their measured conductivities, but Cr₂O₃ at 3.4 times.", "An element's sites are numbered in the order in which the structure lists them.", "Wavevectors q are in the reciprocal axes of the conventional cell.", "The remaining notes are on the crystal's structure and ground state.", "The crystal's structure is within 0.1 Å of space group C2/m.", "In our tests on five chlorides and bromides, the gap in r²SCAN with a U was up to 1.5 eV too narrow.", "r²SCAN+U+rVV10 can choose the wrong magnetic order, or give one to a crystal that really has none.", "With a U, an order of the d orbitals can distort a crystal far more than it really does."], "caution": "Some of these results are doubtful; see the notes after them.", "structure": {"cell": {"a": 3.543, "b": 6.184, "c": 6.704, "alpha": 62.83, "beta": 75.11, "gamma": 89.81}, "sites": [["Li", "1a", 0, 0, 0], ["V", "1e", 0.5, 0.5, 0], ["Cl", "2i", 0.1246, 0.7707, 0.7583], ["Cl", "2i", 0.3928, 0.7019, 0.2263]], "relaxed_in": "r²SCAN+U+rVV10 (U = 1 eV on V)", "starting_structure": "a calculated one from the Alexandria database"}, "values": {"conductivity_W_per_m_K": null}, "ground_state": {"method": "r²SCAN+U+rVV10", "program": "dft", "energy_above_hull_meV_per_atom": 10, "magnetic_order": "antiferromagnetic"}, "notes_on_the_results": {"notes": ["The conductivity isn't settled, since at 600 K the calculated widths of its phonons are on average 12.1% of their frequencies, and we trust this perturbation theory only up to 8%. Without four-phonon scattering, whose calculated rates are unsure once they are so high, the mean width would be 7.4%. The fitted force constants give no imaginary phonon.", "The solution itself came to 1.57 W/(m K), as a mean over directions. That and the figures below may be far off, and count as no values. In our tests, crystals that were too anharmonic mostly came out at 0.4 to 0.9 times their measured conductivities, but CuI at 4 times. The force constants were fitted to the forces in 118 randomly displaced supercells, with Born charges found by perturbation theory with PBEsol+U, on the crystal as relaxed in that, with a U of 2.4 eV on V.", "By direction, the solution came to 2.92 W/(m K) along a, 1.34 along b and 0.78 along c, and its principal values are 0.44, 1.34 and 2.92. The lowest lies 1° from the normal to a and b. The lowest isn't settled, since much of it is tunnelling between modes, which this method overestimates across weakly bound layers or chains.", "The heat capacity is 1.94 MJ/(m³ K). In displacements as large as classical thermal motion's, the cubic forces are 30% of the harmonic ones. The strongest bonds set that figure, which says little of a loosely held atom. Over all the modes, most of which carry little heat, the phonons' widths are on average 12.1% of their frequencies, and would be 7.4% without four-phonon scattering. Four-phonon collisions make 17% of the scattering of those that carry the heat.", "Half of the heat is carried by phonons below 66 cm⁻¹, and nine tenths below 161, in a spectrum that reaches 409. Half is carried by free paths of over 4.6 nm, in modes that hold 3.3% of the heat capacity. Half is carried by phonons that are faster than 2.4 km/s, and half by those that live longer than 1.6 ps. These medians follow whichever modes still carry the heat, so more scattering can raise them.", "By frequency, in steps of 25 cm⁻¹ from zero, the shares of the heat are 11, 25, 19, 18, 11, 5, 4, 2 and 1%, with 4% above 225. By branch, counted from the lowest at each wavevector, the first 6 carry 26, 22, 30, 8, 3 and 2%, and the other 12 together 11%.", "These are the 8 modes with the largest shares of the heat on this mesh of 1,881 wavevectors, each with its number of equivalent wavevectors, its frequency, speed and lifetime, and their joint share: branch 3 at q = (1/19, 0, 0), ×2, 26 cm⁻¹, 5.2 km/s, 17 ps, 2.1%; branch 3 at q = (1/19, 0, 1/9), ×2, 27 cm⁻¹, 4.8 km/s, 9.1 ps, 1.1%; branch 3 at q = (0, 1/11, 0), ×2, 22 cm⁻¹, 4.2 km/s, 8.5 ps, 0.8%; branch 1 at q = (0, 1/11, 0), ×2, 12 cm⁻¹, 2.3 km/s, 27 ps, 0.7%; branch 3 at q = (0, 0, 1/9), ×2, 20 cm⁻¹, 3.0 km/s, 14 ps, 0.7%; branch 3 at q = (1/19, 0, −1/9), ×2, 31 cm⁻¹, 4.1 km/s, 10.0 ps, 0.7%; branch 3 at q = (1/19, 1/11, 1/9), ×2, 32 cm⁻¹, 4.6 km/s, 5.6 ps, 0.6%; branch 3 at q = (0, 1/11, 1/9), ×2, 23 cm⁻¹, 4.1 km/s, 5.6 ps, 0.5%. The modes nearest Γ also stand for the longer waves that the mesh misses, so their shares, and those of the lowest frequencies, depend on the mesh. The four-phonon rates are sampled at random, so the lifetime and share of a mode that is scattered mostly that way can be far off.", "It would be 19% higher without four-phonon scattering, the same with one isotope of each element, and 4% lower by relaxation times, which treat every collision as resisting the flow. Tunnelling between modes gives 17% of it, or 0.27 W/(m K), which is left out of the shares of the heat above. Our own correction for the longest sound waves, which phono3py's mesh samples poorly, gives 5% of the conductivity. In grains of 100 nm, whose walls scatter every phonon, it is 1.45 W/(m K), or 92% as much. That includes 0.27 W/(m K) of tunnelling, which was calculated again with the walls' scattering added to the modes' widths. Of the heat in those grains, tunnelling aside, half is carried below 72 cm⁻¹ and nine tenths below 166, and the lowest three branches carry 75%. Tunnelling isn't calculated again for the mean values without four-phonon scattering and with one isotope of each element, but is held at 0.27 W/(m K).", "By the fitted force constants, the lowest optical mode at Γ is 116 cm⁻¹, with 68% of its kinetic energy on Cl (48% on Cl2 and 20% on Cl1), 19% on V and 13% on Li; and the lowest mode of the waves that double the cell, at q = (0, 0, 1/2), is 28 cm⁻¹, moving the atoms mostly along b, with 70% of its kinetic energy on Cl (37% on Cl2 and 34% on Cl1) and 26% on V. Under 40 cm⁻¹ the fit can be off by tens of cm⁻¹, and can hide a weak instability. A mode can be low because its atoms are heavy, so these shares needn't show which atom is held most loosely.", "At 600 K its phonons are strongly damped. Heat then also shifts their frequencies, which is left out, and can change the value by a third or more.", "A separate calculation of its harmonic spectrum, by frozen waves, found no imaginary mode at its own wavevectors.", "The remaining notes are on the crystal's structure and ground state.", "The crystal's relaxation began in space group C2/m with 6 atoms in the primitive cell, and didn't keep that symmetry."]}, "run_times": {"this_property": ["Drawing of randomly displaced supercells: 1 s on 4 vCPUs (Intel Xeon).", "r²SCAN+U+rVV10 single point, 122 runs (spin-polarised): from 34 s (36 atoms, 9 k-points) to 6.8 min (36 atoms, 32 k-points) on 16 vCPUs (Intel Xeon), summing to 3.4 h.", "PBEsol+U single point, 4 runs (12 atoms, spin-polarised): from 10 s (48 k-points) to 24 s (3×3×3 k-mesh, light settings) on 4 vCPUs (Intel Xeon), summing to 66 s.", "PBEsol+U search for the lowest filling of the orbitals, 2 runs (12 atoms, spin-polarised, light settings): 26 s (8 k-points) and 51 s (12 k-points) on 4 vCPUs (Intel Xeon).", "PBEsol+U relaxation, 3 runs (12 atoms, spin-polarised): from 10 s (48 k-points, 2 steps) to 24 s (48 k-points, 9 steps) on 16 vCPUs (Intel Xeon), summing to 53 s.", "PBEsol+U single point with band energies, 2 runs (12 atoms, 180 k-points, spin-polarised): 33 s (bands at 39 k-points) and 35 s (bands at 143 k-points) on 16 vCPUs (Intel Xeon).", "PBEsol+U DFPT permittivity and Born charges with their ground state (12 atoms, 100 k-points, further k-points of its own for the field's response, spin-polarised): 2.6 min on 16 vCPUs (Intel Xeon).", "phono3py and FourPhonon, phonon Boltzmann transport with three-phonon scattering and randomly sampled four-phonon processes, after a fit of force constants to given forces (6 atoms, 1,881 three-phonon q-points): 10 min on 16 vCPUs (Intel Xeon).", "Together these used 58 vCPU-hours."]}}